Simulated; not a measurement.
{"formula": "NaCa2PuF8", "space_group": "I4/mmm", "property": "refractive index and optical absorption", "method": {"name": "r²SCAN by independent particles, moved to HSE06's gap, without excitons, local fields, phonons or spin–orbit coupling", "program": "dft", "known_error": "In our test on PbTe, whose gap spin–orbit coupling nearly closes, this method falsely made it a solar cell of 28% efficiency."}, "notes": ["Spin–orbit coupling, which is left out, splits a partly filled f shell, and may change the gap and this spectrum markedly.", "The onsets share the error of HSE06's gap. We have no test on such magnets, and in our tests on four magnetic dioxides of actinides HSE06 missed the measured gap by 0.3 eV on average.", "Coordinates of k are in the reciprocal axes of the conventional cell.", "The remaining notes are on the crystal's structure and ground state.", "A partly filled 5f shell has several states in r²SCAN, and a calculation can end in one that is up to 0.1 eV per atom above the lowest, with another gap and another ranking of the magnetic orders.", "r²SCAN puts the filled 5f levels of plutonium too high and the empty ones too low, so the real gap may be much wider than r²SCAN's, as it was by 1.5 to 2 eV in our tests of three dioxides.", "The ground state's two gaps alone don't show whether spin–orbit coupling has inverted the bands.", "With spin–orbit coupling a gap in r²SCAN is usually too narrow, unless the bands are inverted, so it needn't be nearer the real one than the gap without.", "r²SCAN can choose the wrong magnetic order, or give one to a crystal that really has none."], "caution": "Some of these results are doubtful; see the notes after them.", "values": {"refractive_index_at_long_wavelengths": 1.48, "electronic_permittivity": 2.2, "refractive_index_at_589_nm": 1.49, "refractive_index_at_589_nm_by_polarisation": {"across c": 1.49, "along c": 1.5}, "birefringence_at_long_wavelengths": 0.012, "birefringence_at_589_nm": 0.012, "abbe_number": 82, "onset_of_direct_absorption_at_1_per_μm_eV": 3.68, "onset_above_band_gap_eV": 0.04, "onset_of_direct_absorption_at_10_per_μm_eV": 6.98, "direct_absorption_at_589_nm_per_μm": 0, "efficiency_of_an_ideal_solar_cell_0.5_μm_thick_by_direct_absorption_percent": 0.2}, "structure": {"cell": {"a": 5.491, "c": 11.049}, "sites": [["Na", "2a", 0, 0, 0], ["Ca", "4d", 0, 0.5, 0.25], ["Pu", "2b", 0, 0, 0.5], ["F", "16m", 0.2461, 0.2461, 0.3721]], "relaxed_in": "r²SCAN", "starting_structure": "a calculated one, made by putting other elements into a structure from the Materials Project or the Crystallography Open Database and relaxing it with the learned potential PET-OMat"}, "ground_state": {"method": "r²SCAN", "program": "dft", "energy_above_hull_meV_per_atom": 5, "magnetic_order": "ferromagnetic", "kind_of_order_is_decided_in_this_method": false}, "notes_on_the_results": {"notes": ["Spin–orbit coupling takes much of r²SCAN's gap, so this spectrum, which lacks it, may be far from the real one.", "Every transition is moved up by 2.67 eV, which makes the least direct gap 3.68 eV, as in HSE06. The band gap in HSE06 is 3.63 eV, and without phonons nothing is absorbed between the two.", "The transition across r²SCAN's least direct gap, at the zone-boundary point k = (0.5, 0.5, 0), is forbidden or nearly so: its Kane energy 2|p|²/m is under 0.01 eV. No transition at that point up to 3.0 eV higher has a mean Kane energy of 1 eV.", "Some polarisation reaches 1 per μm at 3.68 eV, but from 3.75 to 5.91 eV none does, and only at 6.34 eV do they all. By axis, it is first reached at 3.68 eV across c and 6.34 eV along c. In between, the strongest absorption falls back to 0.00 per μm, at 4.99 eV.", "Up to 11 eV, the mean ε₂, smoothed by 0.1 eV, has a peak of 0.39 at 7.0 eV.", "The shift exceeds the gap that it corrects, so the strength of the absorption near the edge is uncertain. Where that absorption is strong, the index is uncertain too, even at long wavelengths. In a magnet one shift for all transitions is crude, and those within an ion's own shell, which colour many such crystals, are missing. Its magnetic order, with its orbitals, has less symmetry than the given structure, and so adds to any difference between polarisations. Domains, or warmth, would average that part out. With Pu, spin–orbit coupling could lower the edge by anything from almost nothing to about 1.2 eV, and no value from this spectrum is corrected for that. If p, d or f levels of Pu form a band edge, spin–orbit coupling mixes them, which can brighten a weak or forbidden transition, though not one that parity forbids, and can shrink the spread between polarisations. r²SCAN misplaces the f levels of Pu, so the transitions from or to them are unreliable.", "A weaker band lies below the main absorption, and the onset at 1 per μm may be either's.", "The remaining notes are on the crystal's structure and ground state.", "The ground state's moments on plutonium are the spins alone, without the orbital moments that spin–orbit coupling brings. The real moments on plutonium, and their order, may be quite different, or they may vanish.", "The magnetic order is undecided, since the lowest states are too close to rank with confidence.", "A distortion to a lower symmetry strains the crystal by up to 0.5% and shifts atoms by up to 0.03 Å, which is averaged out in the structure that is given."]}, "run_times": {"this_property": ["HSE06 single point with band energies, 2 runs (12 atoms, 45 k-points, bands at 5 k-points, spin-polarised): 2.8 to 2.9 min each on 16 vCPUs (Intel Xeon).", "PBEsol+U single point, 3 runs (12 atoms, 16 k-points, spin-polarised): 7 to 59 s each on 4 vCPUs (Intel Xeon), summing to 88 s.", "PBEsol+U search for the lowest filling of the orbitals (12 atoms, 16 k-points, spin-polarised, light settings): 44 s on 4 vCPUs (Intel Xeon).", "r²SCAN single point with independent-particle optics, 2 runs (12 atoms, 245 k-points, spin-polarised): 2.5 min (1 k-point for the optics, 38 empty bands) and 17 min (59 empty bands, k·p interpolation between the k-points) on 4 vCPUs (Intel Xeon).", "Together these used 3.0 vCPU-hours."]}}